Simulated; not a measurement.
{"material": "amorphous SiO₂/largely crystalline HfO₂ with an oxide layer of 75% Sc and 25% Al", "family": "dipole layers between amorphous silica and largely crystalline hafnia", "design": {"dopant": "Sc", "codopant": "Al", "share": 25}, "added_cations_1e14_per_cm2": {"Al": 1.81, "Sc": 5.44}, "method": "Learned potentials made this structure. NEP89 quenched the two films, and PET-MAD relaxed them, and then, with every mass set to 25 u, melted the middle of the stack at 5000 K, held it at 3200 K for 4.5 ps, cooled it to 1400 K in 9 ps and then to 100 K, and relaxed it. r²SCAN at 500 eV (PAW, Γ point, dipole correction) then relaxed it for up to 12 steps, towards 0.12 eV/Å. Atoms tagged 0 stayed where the potentials put them, and those tagged 2 moved as one body. The undoped stacks' and crystalline oxides' values were calculated beforehand in the DFT code, with the same PAW files. A threshold shift is the vacuum step of a blank, which is the same stack with a layer of HfO₂, less this stack's.", "check_against_measurements": "This method missed its check: for six elements, differences between mean shifts were 0.32 V off, where 0.25 was allowed and predicting no change gives 0.44. That supports a large change's direction, and not its size. The other quantities are unchecked. Measured with Al alone, in other stacks: +40 mV for each 10¹⁴/cm² (Suarez-Segovia et al., IEEE Electron Device Letters), and +0.12 V for 0.56 nm of its oxide (Zheng et al., IEEE Transactions on Electron Devices, 2022). Measured with Sc alone, in other stacks: −0.05 V for a whole film of its oxide, with fixed charge taken out (Adachi et al., ECS Transactions 11(4), 157, 2007).", "limits": "There is no silicon channel, gate metal or fixed charge, and the layer was put at the interface by hand. The potentials have no explicit long-range electrostatics. PET-MAD's energies favour large dipoles more than r²SCAN's do, so it probably exaggerates differences between layers. The slab's free faces can set its gap. The melt's height is fixed by an assumed volume for each oxide, which the added thickness mostly repeats.", "note": "This is one small glass. Its step scatters from glass to glass by 0.6 to 1.2 V, depending on the layer, so only the mean of many is a prediction. A state's shares are as the DFT code divides it among the atoms, and another division would give other shares.", "zero_of_the_shifts": "The blank only adds HfO₂ to HfO₂, which should shift nothing, yet its vacuum step lies 0.26 ± 0.05 V from that of the stack with no layer, for an unknown cause. So the zero of these shifts is unsure by about that much, and those from the blank were mostly more negative than the measured ones. This layer's mean shift is negative from the blank and positive from the stack with no layer, so the calculation doesn't show which way it moves a threshold.", "threshold_shift_of_all_cells_V": {"mean": -0.063, "standard_error": 0.067, "cells": 127, "mean_from_the_stack_with_no_layer": 0.198}, "r2SCAN": {"vacuum_step_hafnia_less_silica_eV": -3.086, "slab_gap_eV": 3.223, "highest_filled_state_shares": {"O": 0.94, "Si": 0.03, "Hf": 0.0, "Al": 0.0, "Sc": 0.02}, "lowest_empty_state_shares": {"O": 0.45, "Si": 0.0, "Hf": 0.55, "Al": 0.0, "Sc": 0.0}, "threshold_shift_V": 1.309, "largest_force_left_eV_per_angstrom": 0.115, "dopants": {"Al": {"effective_coordination_number": 3.98, "oxygen_bond_angstrom": 1.769, "share_of_its_oxygens_on_Si": 0.38, "share_of_its_oxygens_on_Hf": 0.62}, "Sc": {"effective_coordination_number": 4.6, "oxygen_bond_angstrom": 2.056, "share_of_its_oxygens_on_Si": 0.63, "share_of_its_oxygens_on_Hf": 0.44}}, "Si_O_Si_bridges": 37, "oxygens_on_one_Si": 22, "O_O_bonds": 0}, "structure_from_the_learned_potentials": {"cell_angstrom": [10.5, 10.5, 29.0], "elements": "O O Si O Si Si Si O O O O Si O O O O O O O Si O Si O Si O Si Si O O Si O Si O O O O O Si O O Si O Si Si O O Si O O O O Si Si O O O Si O Si O O O O O O O O Si O Si Si O O O O O Hf O O Hf Hf Hf O O Hf O O O O O Hf O O Hf Hf Hf Hf O O O O O Hf O Hf O O O Hf O O O O O O O Hf Hf Hf Hf Hf O Hf Hf O O O O O O Hf O O Hf O O O Hf O O Hf O O O O O Al O O O O Sc Sc Sc Sc Sc O O O O O Sc O Al", "tags": "10101110010010010110101010010010010000111011101000000100111001110110001011212111111121122221121212111121122121122222111111212111111121111221111111111111111111111111", "positions_angstrom": [[3.667, 1.267, 9.938], [4.858, 1.587, 7.619], [4.95, 6.813, 9.514], [4.294, 5.002, 6.697], [0.057, 0.345, 10.992], [3.156, 0.149, 11.007], [3.108, 5.578, 14.513], [9.667, 4.363, 6.102], [8.791, 8.791, 8.245], [3.905, 0.8, 12.309], [9.619, 6.216, 7.765], [8.195, 3.984, 6.723], [4.012, 6.172, 10.645], [8.882, 0.385, 5.151], [7.023, 5.058, 6.366], [7.762, 2.322, 10.775], [2.601, 3.229, 5.886], [1.595, 10.302, 10.799], [6.721, 4.554, 10.77], [2.325, 1.642, 5.987], [9.523, 0.274, 9.738], [7.65, 1.052, 5.996], [1.692, 4.987, 15.116], [9.894, 7.629, 8.502], [3.284, 5.431, 12.945], [5.708, 5.776, 6.954], [1.197, 8.036, 6.226], [10.499, 4.714, 13.049], [0.794, 8.129, 7.823], [0.125, 5.529, 6.671], [5.968, 7.755, 10.349], [8.999, 10.402, 8.251], [2.305, 1.253, 7.59], [5.395, 3.397, 12.838], [0.942, 1.291, 5.244], [7.701, 0.554, 7.548], [5.988, 5.991, 8.542], [3.509, 1.893, 8.496], [0.241, 1.852, 11.444], [5.238, 8.455, 12.951], [6.425, 7.442, 13.657], [0.524, 9.231, 5.373], [5.443, 8.924, 11.314], [5.961, 9.767, 16.74], [9.917, 9.903, 12.2], [8.339, 3.732, 8.319], [0.158, 5.34, 14.547], [3.242, 3.494, 8.506], [4.696, 9.592, 7.063], [5.389, 7.23, 6.293], [7.774, 2.646, 5.944], [4.857, 0.524, 6.361], [4.173, 8.086, 6.97], [1.64, 7.217, 12.065], [3.883, 7.493, 8.464], [3.593, 0.827, 5.378], [7.974, 3.743, 9.969], [2.576, 9.819, 17.345], [6.554, 4.52, 12.419], [1.544, 5.079, 7.331], [6.196, 0.616, 5.463], [3.91, 9.223, 10.834], [6.253, 6.029, 12.887], [9.996, 7.383, 10.066], [0.556, 6.672, 5.605], [6.399, 10.178, 11.13], [3.403, 7.03, 15.159], [10.387, 0.167, 5.73], [2.803, 8.039, 6.11], [2.924, 4.26, 7.101], [2.67, 6.025, 11.546], [10.269, 0.291, 7.341], [5.002, 2.818, 20.58], [9.636, 9.837, 17.81], [6.093, 4.549, 22.026], [0.026, 6.929, 14.461], [1.818, 6.295, 23.003], [5.005, 6.266, 20.592], [4.505, 3.039, 17.609], [1.571, 6.484, 19.292], [6.445, 2.681, 17.535], [3.533, 1.2, 17.031], [5.736, 8.43, 17.681], [8.488, 7.969, 21.068], [9.503, 1.046, 22.78], [8.547, 1.168, 21.014], [2.536, 2.77, 21.132], [6.091, 1.048, 22.033], [8.289, 2.796, 23.127], [3.148, 8.047, 22.964], [6.981, 6.301, 21.407], [2.049, 2.592, 17.321], [7.486, 6.45, 19.303], [1.818, 9.792, 23.006], [4.116, 8.046, 21.131], [6.982, 2.798, 21.408], [1.547, 2.626, 19.258], [8.287, 6.291, 23.123], [9.74, 9.515, 14.852], [10.09, 3.107, 18.968], [7.727, 8.318, 13.335], [0.503, 8.288, 19.549], [9.505, 4.547, 22.768], [3.102, 1.072, 19.236], [8.735, 4.6, 18.973], [3.144, 1.044, 22.954], [0.067, 2.789, 22.064], [2.134, 6.471, 17.427], [6.982, 9.798, 21.411], [8.445, 4.561, 20.994], [2.555, 6.319, 21.142], [8.287, 9.792, 23.133], [0.066, 6.294, 22.067], [0.065, 9.792, 22.076], [6.091, 8.048, 22.034], [0.778, 4.542, 23.84], [4.043, 4.544, 21.126], [4.105, 1.043, 21.137], [8.388, 10.217, 13.531], [8.411, 2.995, 15.121], [6.639, 6.56, 17.154], [6.402, 2.962, 15.507], [9.503, 8.047, 22.776], [9.01, 8.114, 19.06], [3.146, 4.548, 22.952], [3.128, 8.04, 19.224], [7.816, 9.835, 19.497], [2.602, 9.797, 21.133], [6.68, 0.821, 13.488], [7.428, 2.721, 19.357], [3.663, 7.826, 16.985], [5.057, 9.801, 20.572], [0.778, 1.047, 23.849], [9.026, 1.04, 18.895], [0.49, 0.822, 19.486], [8.364, 1.919, 17.044], [2.526, 4.537, 19.254], [1.817, 2.794, 23.001], [0.777, 8.041, 23.848], [7.833, 3.949, 13.287], [1.828, 9.796, 19.199], [7.357, 4.61, 17.433], [9.218, 1.727, 13.911], [10.12, 6.009, 18.967], [9.636, 4.5, 15.522], [3.968, 1.6, 15.096], [4.912, 3.016, 14.528], [8.466, 7.633, 17.14], [4.621, 9.543, 15.837], [1.684, 5.061, 10.736], [4.087, 4.447, 15.21], [3.178, 4.565, 17.173], [0.712, 8.542, 13.455], [9.547, 3.089, 12.224], [3.97, 10.172, 13.979], [0.037, 5.914, 11.216], [5.619, 0.694, 17.515], [9.292, 4.399, 10.636], [2.224, 9.562, 14.018], [6.35, 7.064, 15.245], [7.353, 9.864, 15.959], [6.065, 1.483, 11.787], [4.697, 6.066, 17.466], [8.946, 9.161, 16.325]]}, "structure_after_r2SCAN": {"cell_angstrom": [10.5, 10.5, 29.0], "elements": "O O Si O Si Si Si O O O O Si O O O O O O O Si O Si O Si O Si Si O O Si O Si O O O O O Si O O Si O Si Si O O Si O O O O Si Si O O O Si O Si O O O O O O O O Si O Si Si O O O O O Hf O O Hf Hf Hf O O Hf O O O O O Hf O O Hf Hf Hf Hf O O O O O Hf O Hf O O O Hf O O O O O O O Hf Hf Hf Hf Hf O Hf Hf O O O O O O Hf O O Hf O O O Hf O O Hf O O O O O Al O O O O Sc Sc Sc Sc Sc O O O O O Sc O Al", "tags": "10101110010010010110101010010010010000111011101000000100111001110110001011212111111121122221121212111121122121122222111111212111111121111221111111111111111111111111", "positions_angstrom": [[3.7, 1.304, 9.938], [4.858, 1.587, 7.619], [5.009, 6.878, 9.487], [4.294, 5.002, 6.697], [0.157, 0.348, 10.926], [3.237, 0.176, 10.995], [3.259, 5.674, 14.432], [9.667, 4.363, 6.102], [8.791, 8.791, 8.245], [4.013, 0.86, 12.271], [9.619, 6.216, 7.765], [8.195, 3.984, 6.723], [4.158, 6.254, 10.685], [8.882, 0.385, 5.151], [7.023, 5.058, 6.366], [7.867, 2.382, 10.791], [2.601, 3.229, 5.886], [1.69, 10.267, 10.79], [6.902, 4.66, 10.746], [2.325, 1.642, 5.987], [9.565, 0.273, 9.729], [7.65, 1.052, 5.996], [1.867, 5.088, 15.111], [9.894, 7.629, 8.502], [3.346, 5.443, 12.879], [5.708, 5.776, 6.954], [1.197, 8.036, 6.226], [10.696, 4.736, 13.024], [0.794, 8.129, 7.823], [0.125, 5.529, 6.671], [6.069, 7.839, 10.257], [8.999, 10.402, 8.251], [2.305, 1.253, 7.59], [5.565, 3.485, 12.775], [0.942, 1.291, 5.244], [7.701, 0.554, 7.548], [5.988, 5.991, 8.542], [3.509, 1.893, 8.496], [0.39, 1.862, 11.342], [5.378, 8.521, 12.893], [6.56, 7.535, 13.609], [0.524, 9.231, 5.373], [5.571, 8.987, 11.255], [6.088, 9.932, 16.68], [10.023, 9.949, 12.16], [8.339, 3.732, 8.319], [0.326, 5.394, 14.513], [3.242, 3.494, 8.506], [4.696, 9.592, 7.063], [5.389, 7.23, 6.293], [7.774, 2.646, 5.944], [4.857, 0.524, 6.361], [4.173, 8.086, 6.97], [1.743, 7.275, 12.023], [3.883, 7.493, 8.464], [3.593, 0.827, 5.378], [8.095, 3.784, 9.956], [2.699, 10.022, 17.236], [6.724, 4.608, 12.377], [1.544, 5.079, 7.331], [6.196, 0.616, 5.463], [4.032, 9.28, 10.811], [6.407, 6.105, 12.874], [10.004, 7.406, 10.073], [0.556, 6.672, 5.605], [6.537, 10.24, 11.122], [3.556, 7.131, 15.064], [10.387, 0.167, 5.73], [2.803, 8.039, 6.11], [2.924, 4.26, 7.101], [2.77, 6.094, 11.49], [10.269, 0.291, 7.341], [5.116, 3.046, 20.472], [9.764, 9.996, 17.732], [6.206, 4.775, 21.912], [0.158, 6.979, 14.418], [1.932, 6.521, 22.888], [5.119, 6.491, 20.488], [4.626, 3.224, 17.509], [1.69, 6.69, 19.176], [6.559, 2.858, 17.442], [3.652, 1.395, 16.923], [5.861, 8.606, 17.631], [8.603, 8.187, 20.962], [9.617, 1.272, 22.666], [8.666, 1.382, 20.908], [2.65, 2.992, 21.024], [6.205, 1.274, 21.919], [8.403, 3.022, 23.013], [3.261, 8.273, 22.85], [7.094, 6.527, 21.293], [2.169, 2.788, 17.214], [7.593, 6.636, 19.22], [1.932, 10.018, 22.892], [4.23, 8.273, 21.016], [7.095, 3.023, 21.294], [1.673, 2.84, 19.135], [8.401, 6.516, 23.009], [9.872, 9.618, 14.786], [10.22, 3.322, 18.867], [7.874, 8.395, 13.307], [0.636, 8.496, 19.463], [9.619, 4.773, 22.653], [3.223, 1.28, 19.134], [8.862, 4.794, 18.859], [3.257, 1.27, 22.839], [0.18, 3.014, 21.95], [2.221, 6.693, 17.317], [7.095, 10.024, 21.297], [8.572, 4.775, 20.886], [2.67, 6.536, 21.036], [8.4, 10.018, 23.019], [0.179, 6.52, 21.953], [0.179, 10.018, 21.961], [6.204, 8.274, 21.92], [0.892, 4.768, 23.726], [4.15, 4.772, 21.008], [4.218, 1.27, 21.025], [8.502, 10.303, 13.467], [8.559, 3.089, 15.026], [6.743, 6.728, 17.101], [6.549, 3.095, 15.433], [9.617, 8.273, 22.662], [9.152, 8.3, 18.966], [3.259, 4.774, 22.838], [3.249, 8.248, 19.115], [7.929, 10.043, 19.399], [2.718, 10.016, 21.029], [6.816, 0.936, 13.46], [7.548, 2.942, 19.263], [3.78, 7.996, 16.864], [5.172, 10.028, 20.464], [0.892, 1.273, 23.735], [9.157, 1.229, 18.788], [0.621, 1.032, 19.358], [8.482, 2.059, 16.976], [2.662, 4.75, 19.144], [1.931, 3.019, 22.886], [0.89, 8.267, 23.733], [8.017, 4.052, 13.231], [1.956, 10.002, 19.085], [7.47, 4.791, 17.345], [9.376, 1.8, 13.853], [10.232, 6.226, 18.883], [9.81, 4.556, 15.499], [4.109, 1.73, 15.006], [5.064, 3.131, 14.452], [8.579, 7.795, 17.069], [4.769, 9.671, 15.759], [1.803, 5.154, 10.64], [4.267, 4.575, 15.13], [3.298, 4.756, 17.05], [0.834, 8.602, 13.403], [9.743, 3.114, 12.171], [4.092, 10.238, 13.91], [0.144, 5.955, 11.171], [5.723, 0.868, 17.422], [9.457, 4.394, 10.585], [2.348, 9.62, 13.988], [6.451, 7.204, 15.203], [7.481, 10.024, 15.901], [6.169, 1.553, 11.743], [4.793, 6.255, 17.395], [9.064, 9.307, 16.252]]}, "run_times": ["melt and quench of 2 cells with the learned potential PET-MAD, 64 runs (164 atoms): 2,057 to 5,938 s each on 4 vCPUs (AMD EPYC, Intel Xeon).", "r²SCAN relaxation, 128 runs (164 atoms): 103 to 852 s each on 16 vCPUs (AMD EPYC, Intel Xeon).", "HSE06 single point, 4 runs (164 atoms): 403 to 654 s each on 16 vCPUs (AMD EPYC)."]}